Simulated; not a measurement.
{"formula": "Ge5SeS4", "space_group": "C2/m", "property": "optical response and colour of a metal", "method": {"name": "r²SCAN", "program": "dft", "known_error": "In our tests on 21 metals, its reflectance near 633 nm missed the measured one by 4 percentage points in the median, but by 19 to 28 in copper, TiN and AuAl₂, and in an earlier test by 38 in VN."}, "notes": ["The spectrum is that of independent particles, without local fields or spin–orbit coupling. The free electrons' damping isn't calculated, but taken as 0.1 eV. The transitions between bands are smeared by 0.1 eV, and their lifetimes, which would smooth peaks and dips, are left out.", "A reflectance is a flat surface's at normal incidence, and the colour is that of its mirror reflection in daylight. They and ε are means over polarisations. The film is free-standing and has that mean ε, and the sunlight is AM1.5G. The sphere is far smaller than the wavelength, and a value for a range is a mean over photon energy."], "caution": "Some of these results are doubtful; see the notes after them.", "structure": {"cell": {"a": 12.755, "b": 3.851, "c": 9.456, "beta": 119.45}, "sites": [["Ge", "2a", 0, 0, 0], ["Ge", "4i", 0.2046, 0, 0.8021], ["Ge", "4i", 0.4024, 0, 0.614], ["Se", "2c", 0, 0, 0.5], ["S", "4i", 0.1998, 0, 0.2923], ["S", "4i", 0.4049, 0, 0.105]], "relaxed_in": "r²SCAN", "starting_structure": "a calculated one from the Alexandria database"}, "values": {"unscreened_plasma_energy_of_free_electrons_eV": null, "polarisation_of_plasmon_and_onset": "none, as they are those of the mean ε", "lowest_plasmon_eV": null, "interband_onset_eV": null, "reflectance_percent": {"450 nm": 73, "550 nm": 63, "633 nm": 61, "650 nm": 61}, "permittivity_at_633_nm": {"ε1": 19, "ε2": 42}, "interband_ε2": {"0.5 eV": 7.0, "0.75 eV": 13, "1 eV": 18, "1.25 eV": 25, "1.5 eV": 37, "2 eV": 42, "3 eV": 19, "5 eV": 5.4}, "colour_CIELAB": {"L*": 84, "a*": 1, "b*": -7, "C*": 7}, "sunlight_absorbed_by_an_opaque_piece_percent": 39, "daylight_through_a_10_nm_film_percent": 8, "width_of_hyperbolic_range_eV": 0.0, "absorption_of_a_small_sphere_in_water_um2_per_um3": {"400 to 700 nm": 6.4, "700 to 1350 nm": 1.6}, "mean_interband_ε2_from_800_to_2500_nm": 20}, "ground_state": {"method": "r²SCAN", "program": "dft", "energy_above_hull_meV_per_atom": 156, "magnetic_order": "none"}, "notes_on_the_results": {"notes": ["In this method it is a semimetal, whose few free carriers depend on how the Fermi level is smeared. Their plasma energy comes out about 0.2 eV, which is too rough to count as a value, and the plasmon gets none either.", "Up to 8 eV, the mean ε₂ of the transitions between bands has a local peak of 48 at 2.4 eV. It is already over 1 at 0.3 eV, the lowest energy that is looked at, so no onset is given.", "The absorption of a small sphere of it in water has no strong, clear peak between 0.5 and 5 eV, but rises to 71 μm² per μm³ by 5 eV. The sphere's plasmon needs ε₁ near −3.5 and a small ε₂.", "The remaining notes are on the crystal's structure and ground state.", "The ground state's bands, in r²SCAN, touch or overlap only slightly, and that functional can close a real gap."]}, "run_times": {"this_property": ["r²SCAN single point with independent-particle optics (10 atoms, 180 k-points, 59 empty bands): 28 min on 4 vCPUs (AMD EPYC)."]}}